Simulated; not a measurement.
{"formula": "Y2MgZn", "space_group": "P4/mmm", "property": "Bader charges", "method": {"name": "r²SCAN, with Bader's analysis of the density", "program": "our DFT code", "known_error": "In our tests on over 100 crystals, our DFT code's and VASP's mean charges of an element differed by 0.01 e in the median, and by about 0.3 e at most, in perchlorates, where our DFT code's match a calculation with all the electrons."}, "notes": ["A Bader charge is not an oxidation state: in a salt it's usually smaller, and in an alloy it also counts how the atoms share the space.", "Our own script averages the atoms' charges, and gives any maximum of the density on a bond between two like atoms of a non-metal or metalloid to those atoms.", "Electrons between the atoms, as in an electride, count as an atom's unless the density has a maximum there."], "caution": "The crystal's structure or ground state is in some doubt; see the notes after the results.", "values": {"mean_charges_e": {"Y": 1.25, "Mg": -0.74, "Zn": -1.76}, "mean_basin_volumes_Å3": {"Y": 20.5, "Mg": 29.4, "Zn": 30.3}}, "structure": {"cell": {"a": 3.616, "c": 7.698}, "sites": [["Y", "2g", 0, 0, 0.2761], ["Mg", "1c", 0.5, 0.5, 0], ["Zn", "1d", 0.5, 0.5, 0.5]], "relaxed_in": "r²SCAN", "starting_structure": "a calculated one from the Alexandria database"}, "ground_state": {"method": "r²SCAN", "program": "our DFT code", "energy_above_hull_meV_per_atom": 5, "magnetic_order": "ferromagnetic", "kind_of_order_is_decided_in_this_method": false}, "notes_on_the_results": {"notes": ["The remaining notes are on the crystal's structure and ground state.", "The magnetic order is undecided, since a rougher run with opposed spins, which are slight within the atomic spheres, ended near or below parallel spins and wasn't followed up. DFT often gives a metal weak moments that the real one lacks, so this one's may not be real."]}, "run_times": {"this_property": ["Our DFT code, r²SCAN single point with Bader charges (4 atoms, 1,944 k-points, spin-polarised): 1.8 min on 4 vCPUs (AMD EPYC)."]}}